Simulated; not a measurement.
{"formula": "Ba2FeRhO6", "space_group": "Fm-3m", "property": "a calculation that gave no result", "of": {"calculation": "a sum over the Fermi surface"}, "method": {"name": "a sum over the Fermi surface, for the crystal as relaxed in r²SCAN+U (U = 2.5 eV on Fe)", "program": "dft"}, "notes": ["The remaining notes are on the crystal's structure and ground state.", "r²SCAN+U can choose the wrong magnetic order, or give one to a crystal that really has none."], "caution": "The crystal's structure or ground state is in some doubt; see the notes after the results.", "structure": {"cell": {"a": 8.019}, "sites": [["Ba", "8c", 0.25, 0.25, 0.25], ["Fe", "4a", 0, 0, 0], ["Rh", "4b", 0.5, 0.5, 0.5], ["O", "24e", 0.2531, 0, 0]], "relaxed_in": "r²SCAN+U (U = 2.5 eV on Fe)", "starting_structure": "a calculated one from the Alexandria database"}, "ground_state": {"method": "r²SCAN+U", "program": "dft", "energy_above_hull_meV_per_atom": 9, "magnetic_order": "ferromagnetic"}, "notes_on_the_results": {"notes": ["The sums over the Fermi surface didn't settle. Its pockets are too small for the densest k-meshes that were used.", "The remaining notes are on the crystal's structure and ground state.", "The Rh ions lie on a symmetry axis and, by a rough count from the net moment, may have their d level partly filled. Uniform strains that split it led to no clearly lower state, but no run started from a Jahn–Teller distortion that alternates from ion to ion. So r²SCAN+U could have missed a gap that needs such a distortion, or an order of the orbitals or charges.", "The crystal comes out as a metal with its U, which suits insulators: a U favours moments, and an order of charges or orbitals that would open a gap can be missed.", "The ground state leaves out spin–orbit coupling, which is strong on Rh, and can change or remove the moments, and with them the order and any gap."]}, "run_times": {"this_calculation": ["r²SCAN+U single point with band energies (10 atoms, 864 k-points, bands at 29 k-points, spin-polarised): 25 s on 4 vCPUs (Intel Xeon).", "r²SCAN+U single point with band energies, 31 runs (10 atoms, 864 k-points, spin-polarised): from 12 s (bands at 72 k-points) to 48 s (bands at 897 k-points) on 16 vCPUs (AMD EPYC), summing to 17 min.", "BoltzTraP2, band interpolation and Boltzmann transport, 6 runs (10 atoms, 3 bands): from 3 s (29 irreducible k-points) to 72 s (2,456 irreducible k-points) on 4 vCPUs (Intel Xeon), summing to 98 s.", "BoltzTraP2, band interpolation and Boltzmann transport, 2 runs (10 atoms, 3 bands): 11 min (6,851 irreducible k-points) and 40 min (14,190 irreducible k-points) on 32 vCPUs.", "Together these used 32 vCPU-hours."]}}